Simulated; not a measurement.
{"formula": "BiMg2ZrO6", "space_group": "R3", "property": "relaxed structure and formation energy", "method": {"name": "r²SCAN", "program": "dft", "known_error": "On oxides and halides in our tests, it missed measured formation enthalpies by 0.07 eV per atom and volumes by 1% on average. Its competing phases and elements may have used one too. Put on one zero, their energies agreed within 0.13 meV per atom in nine of ten, but about one magnetic run in fifty ended in another state."}, "notes": ["A learned potential took the relaxation's first steps, and DFT finished it. No distortion of lower symmetry was looked for, except any that an order of spins or orbitals brings, so the crystal may be unstable against one.", "The values with spin–orbit coupling rest on a further run, with no atom moved and the spins started along c. All the others leave it out. In our tests on four compounds of Pb, formation energies lay 0.12 eV per atom below measured enthalpies on average without the coupling, and 0.03 below with it.", "The hull is built from a list of measured and predicted phases of these elements, in the same method. Most of those were relaxed by a learned potential and then loosely by DFT, which in a few left the potential's cell as it was.", "In our tests the cohesive energies of 22 transition metals missed by 0.4 eV per atom on average, and a compound carries its elements' errors in proportion.", "Without spin–orbit coupling, which lowers free atoms of Tl, Pb, Bi and Po, the cohesive energy is too high.", "A label such as Mg1 counts that element's sites, in the structure's order.", "Our list of phases has no other structure of this formula, so none was compared.", "r²SCAN can choose the wrong magnetic order, or give one to a crystal that really has none."], "caution": "Some of these results are doubtful; see the notes after them.", "values": {"formation_energy_eV_per_atom": -2.561, "energy_above_hull_meV_per_atom": 82, "cohesive_energy_eV_per_atom": 5.41, "band_gap_eV": 0.31, "gap_is_direct": false, "least_direct_gap_eV": 1.74, "density_g_per_cm3": 6.15, "volume_Å3_per_atom": 12.02, "magnetic_order": "ferromagnetic", "kind_of_order_is_decided_in_this_method": false, "net_moment_μB_per_formula_unit": 1.0, "formation_energy_with_spin_orbit_eV_per_atom": -2.512, "band_gap_with_spin_orbit_eV": 0.31, "dimensions_of_bonding": 3, "is_polar": true, "nearest_neighbours_Å": {"Mg–O": 2.04, "Zr–O": 2.05, "Bi–O": 2.2}, "neighbours": {"Bi": "6 O (3 at 2.20 and 3 at 2.32 Å) [BiO₆ octahedron, angles 76 to 108°]", "Mg1": "6 O (3 at 2.04 and 3 at 2.18 Å) [MgO₆ octahedron, angles 82 to 101°]", "Mg2": "6 O (3 at 2.07 and 3 at 2.17 Å) [MgO₆ octahedron, angles 77 to 102°]", "Zr": "6 O (3 at 2.05 and 3 at 2.19 Å) [ZrO₆ octahedron, angles 76 to 106°]", "O1": "1 Zr at 2.05 Å, 2 Mg at 2.07 and 2.18 Å and 1 Bi at 2.32 Å", "O2": "2 Mg at 2.04 and 2.17 Å, 1 Zr at 2.19 Å and 1 Bi at 2.20 Å"}, "shortest_distances_of_other_pairs_Å": {"Mg–Zr": 3.05, "Bi–Mg": 3.06, "Bi–Zr": 3.89, "Mg–Mg": 3.9}, "lowest_mixture_of_other_formulas": [{"formula": "ZrO2", "space_group": "P2_1/c", "share_of_atoms": 0.3, "formation_energy_eV_per_atom": -3.742, "structure_is_from": "the Materials Project"}, {"formula": "MgO", "space_group": "Fm-3m", "share_of_atoms": 0.267, "formation_energy_eV_per_atom": -2.973, "structure_is_from": "the Materials Project"}, {"formula": "Bi2Mg4O9", "space_group": "P-3c1", "share_of_atoms": 0.25, "formation_energy_eV_per_atom": -2.036, "structure_is_from": "Alexandria"}, {"formula": "Bi4O7", "space_group": "P-1", "share_of_atoms": 0.183, "formation_energy_eV_per_atom": -1.197, "structure_is_from": "the Materials Project"}], "energy_above_that_mixture_meV_per_atom": 82}, "structure": {"cell": {"a": 5.389, "c": 14.334}, "sites": [["Bi", "3a", 0, 0, 0], ["Mg", "3a", 0, 0, 0.2135], ["Mg", "3a", 0, 0, 0.7162], ["Zr", "3a", 0, 0, 0.5035], ["O", "9b", 0.029, 0.6708, 0.7804], ["O", "9b", 0.0612, 0.364, 0.2777]], "relaxed_in": "r²SCAN", "before_relaxation": {"source": "a calculated one from the Alexandria database", "space_group": "R3", "cell": {"a": 5.452, "c": 14.555}, "sites": [["Bi", "3a", 0, 0, 0], ["Mg", "3a", 0, 0, 0.2127], ["Mg", "3a", 0, 0, 0.7149], ["Zr", "3a", 0, 0, 0.5025], ["O", "9b", 0.0283, 0.6708, 0.7793], ["O", "9b", 0.0612, 0.3645, 0.2762]]}}, "notes_on_the_results": {"notes": ["Through its 6 O, Bi shares a face with 1 Mg, edges with 3 Mg, and corners with 3 Mg and 6 Zr. Through its 6 O, Mg1 shares a face with 1 Bi, edges with 3 Zr, and corners with 3 Bi and 6 Mg (Mg–O–Mg 133 to 140°). Through its 6 O, Mg2 shares a face with 1 Zr, edges with 3 Bi, and corners with 6 Mg (Mg–O–Mg 133 to 140°) and 3 Zr. Through its 6 O, Zr shares a face with 1 Mg, edges with 3 Mg, and corners with 6 Bi and 3 Mg.", "The formation energy is relative to rhombohedral Bi, hcp Mg, ω-Zr (lower in r²SCAN than its usual form) and O₂ molecules.", "The magnetic order is undecided, since the lowest states are too close to rank with confidence.", "The gap depends on the order: in r²SCAN and on the same k-points, another state, with opposed spins and no net moment, has a gap that is 0.19 eV wider.", "The band gap runs from the top of the valence bands at a point near k = (0.24, 0.06, 1.04) in the majority spin to the bottom of the conduction bands at Γ in the other. The least direct gap within one spin lies at a point near k = (0, 0, 0.1). Here k is in the reciprocal axes of the conventional cell.", "In r²SCAN, a gap as narrow as this crystal's is often half the real one, or less.", "By the formula's charges, its Bi has a partly filled s shell, so in the real crystal those ions may split into two valences, and have no moments. In our tests the lowest forms of BaBiO₃, SrBiO₃ and BiO₂ had two Bi sites and no moments."]}, "run_times": {"relaxation_and_ground_state": ["The learned potential PET-MAD, first guess at the structure, which DFT may not use (10 atoms): 13 s on 4 vCPUs (AMD EPYC).", "r²SCAN single point, 5 runs (10 atoms): from 8 s (162 k-points, light settings) to 23 s (7×7×7 k-mesh, spin-polarised) on 4 vCPUs (AMD EPYC), summing to 66 s.", "r²SCAN single point, 11 runs (spin-polarised): from 6 s (10 atoms, 400 k-points) to 24 s (20 atoms, 100 k-points, light settings) on 16 vCPUs (AMD EPYC), summing to 2.7 min.", "r²SCAN relaxation (10 atoms, 162 k-points, spin-polarised, 6 steps): 12 s on 16 vCPUs (AMD EPYC).", "r²SCAN single point with band energies, 3 runs (10 atoms, 392 k-points, spin-polarised): from 13 s (bands at 48 k-points) to 22 s (bands at 175 k-points) on 16 vCPUs (AMD EPYC), summing to 48 s.", "r²SCAN single point with band energies (10 atoms, 100 k-points, bands at 18 k-points, spin-polarised): 17 s on 4 vCPUs (AMD EPYC).", "r²SCAN+SOC single point with band energies (10 atoms, 100 k-points, bands at 18 k-points): 33 s on 16 vCPUs (AMD EPYC).", "Together these used 75 vCPU-minutes."]}}